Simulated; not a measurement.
{"formula": "Hf2Pt2InBi", "space_group": "I-42d", "property": "relaxed structure and formation energy", "method": {"name": "r²SCAN", "program": "dft", "known_error": "On alloys and other crystals with few anions or none in our tests, it missed measured formation enthalpies by 0.05 eV per atom and volumes by 1.5% on average. Its competing phases and elements may have used one too. Put on one zero, their energies agreed within 0.13 meV per atom in nine of ten, but about one magnetic run in fifty ended in another state."}, "notes": ["A learned potential took the relaxation's first steps, and DFT finished it. No distortion of lower symmetry was looked for, except any that an order of spins or orbitals brings, so the crystal may be unstable against one.", "The values with spin–orbit coupling rest on a further run, with no atom moved. All the others leave it out. In our tests on four compounds of Pb, formation energies lay 0.12 eV per atom below measured enthalpies on average without the coupling, and 0.03 below with it.", "The hull is built from a list of measured and predicted phases of these elements, in the same method. Most of those were relaxed by a learned potential and then loosely by DFT, which in a few left the potential's cell as it was.", "In our tests the cohesive energies of 22 transition metals missed by 0.4 eV per atom on average, and a compound carries its elements' errors in proportion.", "Without spin–orbit coupling, which lowers free atoms of Tl, Pb, Bi and Po, the cohesive energy is too high.", "Our list of phases has no other structure of this formula, so none was compared.", "In an intermetallic compound, boride, carbide or silicide of a transition metal, the gap in r²SCAN can be too wide as well as too narrow.", "With spin–orbit coupling a gap in r²SCAN is usually too narrow, so it needn't be nearer the real one than the gap without."], "structure": {"cell": {"a": 6.408, "c": 12.845}, "sites": [["Hf", "8c", 0, 0, 0.2445], ["Pt", "8d", 0.2455, 0.25, 0.125], ["In", "4a", 0, 0, 0], ["Bi", "4b", 0, 0, 0.5]], "relaxed_in": "r²SCAN", "before_relaxation": {"source": "a calculated one from the Open Quantum Materials Database", "space_group": "I-42d", "cell": {"a": 6.424, "c": 12.87}, "sites": [["Hf", "8c", 0, 0, 0.2447], ["Pt", "8d", 0.2461, 0.25, 0.125], ["In", "4a", 0, 0, 0], ["Bi", "4b", 0, 0, 0.5]]}}, "values": {"formation_energy_eV_per_atom": -0.89, "energy_above_hull_meV_per_atom": 0, "cohesive_energy_eV_per_atom": 5.68, "band_gap_eV": 0.9, "gap_is_direct": true, "least_direct_gap_eV": 0.9, "density_g_per_cm3": 13.48, "volume_Å3_per_atom": 21.98, "magnetic_order": "none", "formation_energy_with_spin_orbit_eV_per_atom": -0.865, "band_gap_with_spin_orbit_eV": 0.8, "least_direct_gap_with_spin_orbit_eV": 0.8, "dimensions_of_bonding": 3, "is_polar": false, "nearest_neighbours_Å": {"Hf–Pt": 2.72, "Pt–In": 2.76, "Pt–Bi": 2.79}, "neighbours": {"Hf": "4 Pt (2 at 2.72 and 2 at 2.83 Å), 3 In (1 at 3.14 and 2 at 3.20 Å) and 3 Bi (2 at 3.20 and 1 at 3.28 Å)", "Pt": "4 Hf (2 at 2.72 and 2 at 2.83 Å), 2 In at 2.76 Å and 2 Bi at 2.79 Å", "In": "4 Pt at 2.76 Å and 6 Hf (2 at 3.14 and 4 at 3.20 Å)", "Bi": "4 Pt at 2.79 Å and 6 Hf (4 at 3.20 and 2 at 3.28 Å)"}, "lowest_mixture_of_other_formulas": [{"formula": "Hf2Pt2In", "space_group": "P4_2/mnm", "share_of_atoms": 0.833, "formation_energy_eV_per_atom": -1.033, "structure_is_by_analogy": true}, {"formula": "Bi", "share_of_atoms": 0.167}], "energy_above_that_mixture_meV_per_atom": -30}, "notes_on_the_results": {"notes": ["The formation energy is relative to hcp Hf, fcc Pt, tetragonal In and rhombohedral Bi.", "The relaxed crystal is itself among the listed phases, one from OQMD.", "No moments survive from a start with parallel spins.", "The band gap is direct, at Γ.", "Spin–orbit coupling changes the gap little, and narrows the direct gaps little on average, so the bands are taken not to be inverted by it."]}, "run_times": {"relaxation_and_ground_state": ["The learned potential PET-MAD, first guess at the structure, which DFT may not use (12 atoms): 16 s on 4 vCPUs (AMD EPYC).", "r²SCAN single point, 4 runs (12 atoms): from 20 s (75 k-points) to 32 s (147 k-points) on 4 vCPUs (AMD EPYC), summing to 1.8 min.", "r²SCAN relaxation (12 atoms, 75 k-points, 6 steps): 45 s on 4 vCPUs (AMD EPYC).", "r²SCAN single point with band energies (12 atoms, 5×5×5 k-mesh, bands at 61 k-points): 18 s on 16 vCPUs (AMD EPYC).", "r²SCAN single point with band energies (12 atoms, 5×5×5 k-mesh, bands at 10 k-points): 28 s on 4 vCPUs (AMD EPYC).", "r²SCAN+SOC single point with band energies, 2 runs (12 atoms, 75 k-points): 27 s (bands at 9 k-points) and 37 s (with a search for the band edges over many further k-points) on 16 vCPUs (AMD EPYC).", "Together these used 35 vCPU-minutes."]}}